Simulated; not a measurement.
{"fragment": "cyclo[C(CH2CH3)CH2CH2CH2CHCH]", "formula": "C8H13", "face": "Mo(110)", "about": "Part of a network of reactions for the thermal atomic layer deposition of Mo on itself. The slab was cut from the crystal at rev-vdW-DF2's lattice (a = 3.149 Å), and is 6.7 Å thick, with its lowest 50% of atoms held. In rev-vdW-DF2's tests of this slab with Cl, CO and an adatom, a finer k-mesh than the energies' moved an energy of adsorption by up to 0.03 eV (1.5%), a wider cell (where the site was the same) by 0.02 eV (0.8%), and more held layers by 0.02 eV (0.9%), where the percentages are of those energies' mean size. ", "method": "Plane-wave PAW DFT. rev-vdW-DF2 made the structures and vibrations, from starts that learned potentials proposed, and r²SCAN+rVV10, optB88-vdW and RPBE are single points on those structures. optB88-vdW is close kin to rev-vdW-DF2, so their agreement shows little, and RPBE has no dispersion, so it binds large fragments too weakly. A star marks what is adsorbed. Each fragment is alone in its cell on a clean face, where a film that grows is crowded and rough. Energies are electronic, with no zero-point energy unless they say so. The slab is Mo64, with its lowest 32 atoms held, in a cell of 1.12 nm² by 25 Å, with a dipole correction. Its k-mesh is 2×2 shifted for structures and 3×3 for energies, which are extrapolated from a Gaussian smearing of 0.2 eV. Each energy had a search for lower electronic states. rev-vdW-DF2's also tested for a magnet, and the other methods have spin only where it found one. Free molecules and solids were relaxed in rev-vdW-DF2 too, in cells and meshes of their own, and each method has one cutoff for them and the slab. Atoms count as bonded within 1.22 times the sum of their covalent radii plus 0.1 Å, and hollows of different stacking aren't told apart. Wavenumbers are with the slab held still, so by the reduced mass the stretch of a bond to one of its atoms is too low, by up to about half where that atom is much the lighter.", "search": "The learned potential PET-MAD relaxed 64 starts, which were made by docking it at random sites. It then tried 32 changes to the lowest. Another learned potential relaxed 96 more starts. DFT relaxed 5 of the proposed structures.", "known_errors": ["Against 9 binding energies of H, O and small molecules on Ru, Rh and Ir, derived from measurements, the mean absolute error was 0.33 eV (29% of the mean size) in rev-vdW-DF2, 0.49 (43%) in r²SCAN+rVV10, 0.33 (29%) in optB88-vdW and 0.29 (25%) in RPBE. In rev-vdW-DF2, all of them were too strong. RPBE's error is mostly that of NH₃ and two alkanes, which it binds too weakly or not at all. In rev-vdW-DF2, 7 differences between them of over 0.2 eV (0.61 on average) were 25% off, and 100% had the right sign. So rev-vdW-DF2 missed our pass mark (0.2 eV and 25%, with differences under 50% off and 85% right in sign). Trends between faces are barely tested. No measured case had a halogen, a precursor or a large ligand, or was on Mo or a compound.", "A random 75 early fragments were searched again, about three times as hard and from another seed. In rev-vdW-DF2 that found a state over 0.1 eV lower (3% of a mean formation energy) in 6 of them, by at most 0.8 eV. The larger ones among them had had about 50 to 65 starts on PET-MAD, where later ones have 112."], "first_starts_that_became_something_else_on_PET-MAD": {"cyclo[C(CH2CH3)CCHCH2CH2CH2]* + H*": 7, "[CH3][CH2][C]12[CH][CH]1[CH2][CH2][CH2]2*": 3, "cyclo[C(CH2CH3)CH2CH2CH2CCH]* + H*": 2}, "formation_energy_eV": {"reaction": "8 CH4(g) → cyclo[C(CH2CH3)CH2CH2CH2CHCH]* + 9.5 H2(g)", "rev-vdW-DF2": 4.89, "r²SCAN+rVV10": 5.49, "optB88-vdW": 5.02, "RPBE": 7.96, "range": "3.07 eV, 53% of their mean size (0.60 eV without RPBE)", "signs": "agree"}, "in_rev-vdW-DF2": {"bonded": "C to 1 Mo; H to 1 Mo (×2); C to 2 Mo (×2); C to 3 Mo", "bonds_to_the_slab_Å": {"C5–Mo(s)": [2.58], "H7–Mo(s)": [1.97], "C8–Mo(s)": [2.4, 2.67], "C9–Mo(s)": [2.16, 2.48], "C11–Mo(s)": [2.4, 2.56, 2.58], "H12–Mo(s)": [2.13]}, "own_bonds_Å": {"C1–C5": 1.53, "C5–H7": 1.17, "C5–C8": 1.52, "C8–C9": 1.46, "C9–C11": 1.5, "C11–C13": 1.53, "C13–C16": 1.53, "C8–C19": 1.53, "C16–C19": 1.52}, "bader_charge_e": -0.92, "bader_charges_e": {"C1": 0.03, "C5": -0.03, "C8": -0.2, "C9": -0.31, "C11": -0.35, "C13": 0.04, "C16": 0.04, "C19": 0.05}, "work_function_eV": {"clean": 4.84, "with_it": 3.81}, "d_band_centre_of_the_bonded_atoms_when_clean_eV": -0.21, "largest_move_of_a_slab_atom_Å": 0.12, "wavenumbers_cm-1": "68 78 99 137 153 181 195 230 251 294 336 362 432 458 496 565 592 677 720 809 827 856 873 927 939 971 1007 1014 1028 1047 1079 1106 1115 1144 1154 1231 1242 1258 1262 1303 1312 1331 1341 1352 1377 1408 1420 1430 1443 1523 2180 2530 2604 2733 2856 2873 2903 2926 2932 2960 2971 3004 3011", "poses_and_their_eV_above_it_on_the_structures_mesh": [["C to 1 Mo; H to 1 Mo (×2); C to 2 Mo (×2); C to 3 Mo", 0.0], ["H to 1 Mo (×2); C to 1 Mo; C to 2 Mo (×2)", 0.01], ["H to 1 Mo (×3); C to 2 Mo (×2); C to 1 Mo (×3)", 0.09], ["C to 1 Mo (×4); H to 1 Mo (×3); C to 2 Mo (×2)", 0.19]], "structure_Å": "C1 0.00 0.00 3.66; H2 0.39 -0.53 4.55; H3 -0.83 -0.59 3.23; H4 -0.41 0.97 3.98; C5 1.13 0.22 2.64; H6 1.85 0.95 3.02; H7 0.54 0.78 1.81; C8 1.88 -1.04 2.25; C9 1.13 -2.25 1.92; H10 0.02 -2.29 2.13; C11 1.85 -3.56 1.92; H12 1.08 -4.39 2.04; C13 2.90 -3.75 3.02; H14 2.38 -3.90 3.99; H15 3.50 -4.66 2.85; C16 3.83 -2.54 3.13; H17 4.48 -2.63 4.01; H18 4.52 -2.54 2.25; C19 3.08 -1.21 3.19; H20 2.68 -1.10 4.22; H21 3.79 -0.37 3.04; Mo(s) 1.46 0.48 0.09; Mo(s) 2.29 -2.06 0.11; Mo(s) -0.45 -2.02 0.03; Mo(s) 3.24 -4.60 0.04; Mo(s) 0.54 -4.66 -0.01"}, "run_times": ["a search for a fragment's poses with the learned potential PET-MAD (85 atoms): 206 s on 16 vCPUs (AMD EPYC).", "relaxations with a learned potential, and not DFT (85 atoms): 15 s on one shared H100.", "rev-vdW-DF2 relaxation of a slab, 6 runs (64 to 85 atoms): 29 to 178 s each on 16 vCPUs (AMD EPYC).", "rev-vdW-DF2 single point on a slab, with a search for lower electronic states, 4 runs (64 to 85 atoms): 20 to 361 s each on 16 vCPUs (AMD EPYC).", "r²SCAN+rVV10 single point on a slab, with a search for lower electronic states, 2 runs (64 to 85 atoms): 144 to 166 s each on 16 vCPUs (AMD EPYC).", "optB88-vdW single point on a slab, with a search for lower electronic states, 2 runs (64 to 85 atoms): 41 to 44 s each on 16 vCPUs (AMD EPYC).", "RPBE single point on a slab, with a search for lower electronic states, 2 runs (64 to 85 atoms): 40 to 45 s each on 16 vCPUs (AMD EPYC).", "rev-vdW-DF2 force constants of an adsorbate by finite differences in the DFT code, 4 runs (85 atoms): 359 to 685 s each on 16 vCPUs (AMD EPYC)."]}